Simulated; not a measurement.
{"formula": "Cu11Ga3", "space_group": "Amm2", "property": "electric field gradients and quadrupole couplings", "method": {"name": "r²SCAN", "program": "dft", "known_error": "In our tests on 74 crystals, 83 quadrupole couplings of various elements lay typically 10% from the measured ones, and within 25% four times in five, though small ones can be far off."}, "notes": ["The gradients are for atoms at rest. Vzz is the tensor's principal value of largest size. A coupling is the size of eQVzz/h, for the isotope's tabulated quadrupole moment Q (Stone, IAEA, INDC(NDS)-0833, 2021). A site's number counts its element's sites in the structure's order."], "caution": "Some of these results are doubtful; see the notes after them.", "structure": {"cell": {"a": 4.19, "b": 18.027, "c": 4.456}, "sites": [["Cu", "2a", 0, 0, 0], ["Cu", "4d", 0, 0.0714, 0.4991], ["Cu", "4d", 0, 0.2141, 0.5061], ["Cu", "4e", 0.5, 0.0715, 0.1686], ["Cu", "4e", 0.5, 0.144, 0.6672], ["Cu", "4e", 0.5, 0.2144, 0.1703], ["Ga", "2b", 0.5, 0, 0.6647], ["Ga", "4d", 0, 0.1445, 0.005]], "relaxed_in": "r²SCAN", "starting_structure": "a calculated one, made by putting other elements into a structure from the Materials Project or the Crystallography Open Database and relaxing it with the learned potential PET-OMat"}, "values": {"sites": {"Cu1": {"Vzz_1e21_V_per_m2": -1.39, "asymmetry": 0.69, "Vzz_axis": "along c", "isotope": "63Cu", "quadrupole_coupling_size_MHz": 7.37, "highest_NQR_line_MHz": 3.97}, "Cu2": {"Vzz_1e21_V_per_m2": -0.79, "asymmetry": 0.77, "Vzz_axis": "at 79° to its shortest bond (to Ga)", "isotope": "63Cu", "quadrupole_coupling_size_MHz": 4.18, "highest_NQR_line_MHz": 2.29}, "Cu3": {"Vzz_1e21_V_per_m2": -1.25, "asymmetry": 0.29, "Vzz_axis": "along a", "isotope": "63Cu", "quadrupole_coupling_size_MHz": 6.67, "highest_NQR_line_MHz": 3.38}, "Cu4": {"Vzz_1e21_V_per_m2": -0.78, "asymmetry": 0.84, "Vzz_axis": "at 78° to its shortest bond (to Ga)", "isotope": "63Cu", "quadrupole_coupling_size_MHz": 4.16, "highest_NQR_line_MHz": 2.31}, "Cu5": {"Vzz_1e21_V_per_m2": -0.62, "asymmetry": 0.84, "Vzz_axis": "at 44° to its shortest bond (to Cu)", "isotope": "63Cu", "quadrupole_coupling_size_MHz": 3.3, "highest_NQR_line_MHz": 1.83}, "Cu6": {"Vzz_1e21_V_per_m2": 0.95, "asymmetry": 0.59, "Vzz_axis": "along a", "isotope": "63Cu", "quadrupole_coupling_size_MHz": 5.05, "highest_NQR_line_MHz": 2.67}, "Ga1": {"Vzz_1e21_V_per_m2": 0.73, "asymmetry": 0.47, "isotope": "69Ga", "quadrupole_coupling_size_MHz": 3.02, "highest_NQR_line_MHz": 1.57}, "Ga2": {"Vzz_1e21_V_per_m2": 0.47, "asymmetry": 0.3, "isotope": "69Ga", "quadrupole_coupling_size_MHz": 1.93, "highest_NQR_line_MHz": 0.982}}}, "ground_state": {"method": "r²SCAN", "program": "dft", "energy_above_hull_meV_per_atom": 0, "magnetic_order": "none"}, "notes_on_the_results": {"notes": ["At Cu1, a coarser mesh of k-points changes the gradient by 7%.", "At Cu2, a coarser mesh of k-points changes the gradient by 15%.", "At Cu3, a coarser mesh of k-points changes the gradient by 11%.", "At Cu4, a coarser mesh of k-points changes the gradient by 8%.", "At Cu5, a coarser mesh of k-points changes the gradient by 21%.", "At Cu6, a coarser mesh of k-points changes the gradient by 8%.", "By Löwdin's projections, Cu1's d orbitals hold 9.75 electrons, and dxy + dx²−y² − (dxz + dyz)/2 − dz² is −0.02, with z along the axis of Vzz; Cu3's d orbitals hold 9.76 electrons, and dxy + dx²−y² − (dxz + dyz)/2 − dz² is −0.03, with z along the axis of Vzz; Cu6's d orbitals hold 9.77 electrons, and dxy + dx²−y² − (dxz + dyz)/2 − dz² is +0.02, with z along the axis of Vzz. These counts move charge from anions to cations, so they compare only between sites with like neighbours, and to about 0.03 electron. A positive imbalance makes Vzz more positive, but uneven p orbitals, which aren't counted, often outweigh it.", "At Ga1 and Ga2, a coarser mesh of k-points may change the gradient by up to a quarter, or by 0.04 × 10²¹ V/m² where it is small.", "Where the asymmetry is near 1, Vzz's sign and axis say little."]}, "run_times": {"this_property": ["r²SCAN single point with electric field gradients, 2 runs (14 atoms): 25 s (512 k-points) and 53 s (1,152 k-points) on 16 vCPUs (AMD EPYC).", "r²SCAN single point (14 atoms, 512 k-points): 46 s on 16 vCPUs (Intel Xeon).", "Together these used 33 vCPU-minutes."]}}